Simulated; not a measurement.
{"formula": "Ni5CuZn6", "space_group": "Cmmm", "property": "optical response and colour of a metal", "method": {"name": "r²SCAN", "program": "dft", "known_error": "In our tests on 21 metals, its reflectance near 633 nm missed the measured one by 4 percentage points in the median, but by 19 to 28 in copper, TiN and AuAl₂, and in an earlier test by 38 in VN."}, "notes": ["The spectrum is that of independent particles, without local fields or spin–orbit coupling. The free electrons' damping isn't calculated, but taken as 0.1 eV. The transitions between bands are smeared by 0.1 eV, and their lifetimes, which would smooth peaks and dips, are left out.", "A reflectance is a flat surface's at normal incidence, and the colour is that of its mirror reflection in daylight. They and ε are means over polarisations. The film is free-standing and has that mean ε, and the sunlight is AM1.5G. The sphere is far smaller than the wavelength, and a value for a range is a mean over photon energy. The dip is the lowest clear local minimum from 390 to 750 nm, and its place is only rough.", "The lowest plasmon is taken as the first energy at which ε₁ rises through zero with an ε₂ under 2, or under 5 if that zero is sharp. The strongest peak of energy loss can lie far higher. Over 8 eV ε₁ often grazes zero, so the plasmon can be many eV wide, and another zero could have counted. Its energy hasn't been tested against measurement."], "structure": {"cell": {"a": 4.125, "b": 12.38, "c": 5.503}, "sites": [["Ni", "2a", 0, 0, 0], ["Ni", "4i", 0, 0.3347, 0], ["Ni", "4j", 0, 0.3344, 0.5], ["Cu", "2d", 0, 0, 0.5], ["Zn", "4l", 0, 0.5, 0.2468], ["Zn", "8n", 0, 0.1686, 0.2483]], "relaxed_in": "r²SCAN", "starting_structure": "a calculated one from the Alexandria database"}, "values": {"unscreened_plasma_energy_of_free_electrons_eV": 6.17, "least_unscreened_plasma_energy_over_polarisations_eV": 5.19, "polarisation_of_plasmon_and_onset": "along a", "lowest_plasmon_eV": 13.58, "interband_onset_eV": null, "reflectance_percent": {"450 nm": 39, "550 nm": 53, "633 nm": 61, "650 nm": 63}, "permittivity_at_633_nm": {"ε1": -7.4, "ε2": 11}, "dip_in_reflectance": {"wavelength_nm": 400, "reflectance_percent": 34}, "interband_ε2": {"0.5 eV": 34, "0.75 eV": 15, "1 eV": 14, "1.25 eV": 16, "1.5 eV": 15, "2 eV": 10, "3 eV": 7.6, "5 eV": 6.3}, "plasmonic_quality_−ε1/ε2_at_633_nm": 0.66, "colour_CIELAB": {"L*": 78, "a*": 2, "b*": 15, "C*": 15}, "sunlight_absorbed_by_an_opaque_piece_percent": 35, "daylight_through_a_10_nm_film_percent": 40, "width_of_hyperbolic_range_eV": 0.0, "absorption_of_a_small_sphere_in_water_um2_per_um3": {"400 to 700 nm": 26, "700 to 1350 nm": 5.4}, "mean_interband_ε2_from_800_to_2500_nm": 17}, "ground_state": {"method": "r²SCAN", "program": "dft", "energy_above_hull_meV_per_atom": 16, "magnetic_order": "none"}, "notes_on_the_results": {"notes": ["The free electrons' plasma energy is 6.17 eV (6.7 along a, 6.5 along b and 5.2 along c). The plasmon is given for light polarised along a, where the crystal conducts best. That polarisation's ε₁ first rises through zero at 2.81 eV, but with an ε₂ of 7.4 that is too damped to count as a plasmon. The lowest zero that is sharp, or has little loss, is the plasmon at 13.58 eV.", "Up to 8 eV, the mean ε₂ of the transitions between bands has a local peak of 13 at 4.0 eV. For light polarised along a, the ε₂ of the transitions between bands is already over 1 at 0.3 eV, the lowest energy that is looked at, so no onset is given. A clear window, in which it stays under 1 just above the plasmon, is looked for only where the plasmon lies under 5 eV.", "At 633 nm, depending on the polarisation, it reflects 64% along a, 63% along b and 57% along c, a contrast of 7 points.", "Between 0.5 and 5 eV, a small sphere of it in water absorbs with its most prominent peak at 2.72 eV, where its cross-section for each volume is 32 μm² per μm³ and ε is −0.76 + 7.5i for the polarisation that absorbs most. By 5 eV that cross-section has risen further, to 80. The sphere's plasmon needs ε₁ near −3.5 and a small ε₂.", "From 3.87 eV to 4.12 eV, ε₁ is negative for one polarisation and positive for another. But to count as hyperbolic it has to be larger in size than ε₂ in both, and no such range is 0.05 eV wide. Within that stretch it comes nearest at 4.05 eV, where ε is −2.0 + 12i along a, −2.1 + 12i along b and 2.4 + 14i along c."]}, "run_times": {"this_property": ["r²SCAN single point with independent-particle optics (12 atoms, 432 k-points, 216-point k-mesh for the optics, 165 bands, k·p interpolation between the k-points): 2.9 min on 4 vCPUs (AMD EPYC)."]}}